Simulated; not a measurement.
{"formula": "Ag2PdPt3S8", "space_group": "P2/m", "property": "lattice thermal conductivity", "of": {"temperature_K": 300}, "method": {"name": "the phonons' Boltzmann equation with three-phonon, four-phonon and isotope scattering, and wave-like tunnelling between branches, on forces from r²SCAN", "program": "The DFT code, phono3py 4.13 and FourPhonon 1.3, with our own scripts for the force constants", "known_error": "In our test of r²SCAN near 300 K on 44 crystals that are bonded in three dimensions, it lay typically 13% above single crystals' measured values and 50% above polycrystals', and one in ten was off by a factor of 2."}, "notes": ["Pd and Pt are ordered here on sites with like surroundings, over which a real sample may mix them at random. The conductivity is the ordered model's. Scattering by disorder is left out, so the disordered alloy's may be several times lower, above all where it mixes unlike masses.", "The conductivity is a mean over directions, for the perfect lattice as it is at 0 K, whether or not that survives to this temperature.", "The force constants were fitted to the forces in 100 randomly displaced supercells, without the long-range forces of Born charges, for which the crystal's gap in r²SCAN is too narrow.", "The strongest bonds set the cubic forces' share, which says little of a loosely held atom.", "The carriers' medians are weighted by the heat that each mode carries, and that of the free path needn't be the product of the other two. These medians follow whichever modes still carry the heat, so more scattering can raise them.", "Branches are counted from the lowest at each wavevector.", "The phonons' mesh has 567 wavevectors, and a listed mode's share of the heat is that of all its equivalent wavevectors together. The modes nearest Γ also stand for the longer waves that the mesh misses, so their shares, and those of the lowest frequencies, depend on the mesh.", "Tunnelling between branches is in the conductivity, and is left out of the shares of the heat and of the medians.", "An element's sites are numbered in the order in which the structure lists them.", "Wavevectors q are in the reciprocal axes of the conventional cell.", "The values leave out spin–orbit coupling.", "The remaining notes are on the crystal's structure and ground state.", "r²SCAN puts Cu's and Ag's filled d levels too high, so such a compound's gap is typically 0.6 to 1.1 eV too narrow, and can close."], "structure": {"cell": {"a": 6.282, "b": 7.164, "c": 6.8, "beta": 117.36}, "sites": [["Ag", "2m", 0.2218, 0, 0.4051], ["Pd", "1b", 0, 0.5, 0], ["Pt", "1h", 0.5, 0.5, 0.5], ["Pt", "2j", 0.5, 0.2548, 0], ["S", "2m", 0.2536, 0, 0.7861], ["S", "2n", 0.2315, 0.5, 0.7943], ["S", "4o", 0.3005, 0.2793, 0.2251]], "relaxed_in": "r²SCAN", "starting_structure": "a calculated one, made by putting other elements into a structure from the Materials Project or the Crystallography Open Database and relaxing it with the learned potential PET-OMat"}, "values": {"conductivity_W_per_m_K": 4.7, "conductivity_by_axis_W_per_m_K": {"a": 4.2, "b": 5.3, "c": 4.7}, "principal_conductivities_W_per_m_K": [4.0, 4.7, 5.3], "isotopically_pure_conductivity_W_per_m_K": 4.7, "conductivity_in_100_nm_grains_W_per_m_K": 2.5, "conductivity_by_axis_within_one_100_nm_grain_W_per_m_K": {"a": 2.3, "b": 2.9, "c": 2.6}, "frequency_below_which_heat_is_carried_in_100_nm_grains_cm-1": {"50%": 58, "90%": 161}, "percent_of_heat_by_the_lowest_three_branches_in_100_nm_grains": 50, "lattice_thermal_diffusivity_mm2_per_s": 2.4, "isochoric_heat_capacity_MJ_per_m3_K": 1.91, "heat_carriers": {"median_free_path_nm": 81, "median_speed_km_per_s": 2.0, "median_lifetime_ps": 33, "percent_of_heat_capacity_that_carries_half_the_heat": 0.48}, "frequency_below_which_heat_is_carried_cm-1": {"50%": 36, "90%": 130}, "percent_of_heat_by_frequency_cm-1": {"0 to 20": 22, "20 to 40": 36, "40 to 60": 14, "60 to 80": 6, "80 to 100": 5, "100 to 120": 5, "120 to 140": 5, "140 to 160": 2, "160 to 180": 1, "over 180": 5}, "percent_of_heat_by_branch": {"1": 21, "2": 31, "3": 19, "4": 3, "5": 2, "6": 2, "7 to 42": 22}, "modes_that_carry_the_most_heat": [{"branch": 2, "at": "q = (0, 1/7, 0)", "equivalent_wavevectors": 2, "frequency_cm-1": 15, "speed_km_per_s": 2.3, "lifetime_ps": 340, "percent_of_heat": 4.2}, {"branch": 2, "at": "q = (1/9, 0, −1/9)", "equivalent_wavevectors": 2, "frequency_cm-1": 15, "speed_km_per_s": 2.2, "lifetime_ps": 370, "percent_of_heat": 3.7}, {"branch": 3, "at": "q = (0, 1/7, 0)", "equivalent_wavevectors": 2, "frequency_cm-1": 31, "speed_km_per_s": 4.5, "lifetime_ps": 76, "percent_of_heat": 3.6}, {"branch": 1, "at": "q = (1/9, 0, 0)", "equivalent_wavevectors": 2, "frequency_cm-1": 13, "speed_km_per_s": 1.9, "lifetime_ps": 420, "percent_of_heat": 3.3}, {"branch": 2, "at": "q = (0, 0, 1/9)", "equivalent_wavevectors": 2, "frequency_cm-1": 12, "speed_km_per_s": 2.0, "lifetime_ps": 360, "percent_of_heat": 2.7}, {"branch": 3, "at": "q = (1/9, 1/7, −1/9)", "equivalent_wavevectors": 4, "frequency_cm-1": 41, "speed_km_per_s": 4.0, "lifetime_ps": 43, "percent_of_heat": 2.6}, {"branch": 3, "at": "q = (0, 1/7, 1/9)", "equivalent_wavevectors": 4, "frequency_cm-1": 38, "speed_km_per_s": 4.0, "lifetime_ps": 42, "percent_of_heat": 2.6}, {"branch": 1, "at": "q = (0, 1/7, 0)", "equivalent_wavevectors": 2, "frequency_cm-1": 11, "speed_km_per_s": 1.8, "lifetime_ps": 290, "percent_of_heat": 2.2}], "heat_capacity_weighted_anharmonic_linewidth_percent_of_frequency": 1.1, "cubic_forces_at_classical_thermal_displacements_percent_of_harmonic": 15, "four_phonon_percent_of_heat_carrying_phonons_scattering": 12, "tunnelling_percent_of_conductivity": 3}, "ground_state": {"method": "r²SCAN", "program": "dft", "energy_above_hull_meV_per_atom": 19, "magnetic_order": "none"}, "notes_on_the_results": {"notes": ["The direction of the lowest principal value lies 12° from the normal to b and c.", "The conductivity would be 17% higher without four-phonon scattering, and unchanged in the relaxation-time approximation.", "Our own correction for the longest sound waves, which phono3py's mesh samples poorly, gives 17% of the conductivity.", "The grains' walls are taken to scatter every phonon. The conductivity in grains includes 0.13 W/(m K) of tunnelling, which was calculated again with the walls' scattering added to the modes' widths. The values by axis within one grain include tunnelling.", "By the fitted force constants, the lowest optical mode at Γ is 60 cm⁻¹, with 95% of its kinetic energy on Ag; and the lowest mode of the waves that double the cell, at q = (1/2, 0, 0), is 36 cm⁻¹, with 53% of its kinetic energy on Ag, 33% on Pt (23% on Pt2) and 14% on S. Under 40 cm⁻¹ the fit can be off by tens of cm⁻¹, and can hide a weak instability. A mode can be low because its atoms are heavy, so these shares needn't show which atom is held most loosely.", "A separate calculation of its harmonic spectrum, by frozen waves, found no imaginary mode at its own wavevectors."]}, "run_times": {"this_property": ["Drawing of randomly displaced supercells: 1 s on 4 vCPUs (AMD EPYC).", "r²SCAN single point, 104 runs: from 19 s (42 atoms, 24 k-points) to 3.0 min (70 atoms, 48 k-points) on 16 vCPUs, summing to 97 min.", "phono3py and FourPhonon, phonon Boltzmann transport with three-phonon scattering and randomly sampled four-phonon processes, after a fit of force constants to given forces (14 atoms, 567 three-phonon q-points): 6.7 min on 16 vCPUs (Intel Xeon).", "Together these used 28 vCPU-hours."]}}